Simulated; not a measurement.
{"series": "Ions by the loss of H from WH₃₋ₙClₙ, in the gas", "what_changes": "the number of H ligands that Cl replaces, n", "about": "These values are gathered from the members' own records, and the series may have further members that aren't given here. A pair of members is compared in the methods that have both. The methods disagree on it if two put it in opposite orders, each by more than any stated margin, and it's otherwise too close to tell if one is within that margin. Signs are counted likewise. A percentage is null where the mean size is within the margin. Agreement between methods doesn't show that they're right.", "quantities": [{"quantity": "the threshold at 0 K of dissociative attachment, with the electron on what is lost, in eV", "methods_and_checks": ["A threshold is the least energy that an electron has to bring for the parts at rest, with no barrier or resonance calculated, and a negative one means that the step gives out energy. Single points in PySCF, in a triple-zeta basis with diffuse functions (quadruple zeta for CCSD(T)), on ωB97X-D3(BJ) structures, with a shared spin–orbit shift and, unless the value is vertical, zero-point energy. A member may never have been made. Each ion has the lowest form that any start reached. Other isomers weren't searched for, and may lie lower. Thresholds of attachment aren't checked against measurements."], "members": [{"member": "e⁻ + WH3 → WH2 + H⁻", "ωB97M-V": 2.17, "PBE0-D3(BJ)": 2.21, "r²SCAN-D4": 2.21, "B2GP-PLYP-D3(BJ)": 2.35, "CCSD(T)": 2.15}, {"member": "e⁻ + WH2Cl → WHCl + H⁻", "ωB97M-V": 2.22, "PBE0-D3(BJ)": 2.28, "r²SCAN-D4": 2.27, "B2GP-PLYP-D3(BJ)": 2.41, "CCSD(T)": 2.21}, {"member": "e⁻ + WHCl2 → WCl2 + H⁻", "note": "The triplet of WCl2 lies too close to its quintet to be sure of its spin.", "ωB97M-V": 2.24, "PBE0-D3(BJ)": 2.3, "r²SCAN-D4": 2.27, "B2GP-PLYP-D3(BJ)": 2.43, "CCSD(T)": 2.23}], "agreement": {"margin": 0.05, "all methods": {"on_each_member's_sign": {"agree": 3, "disagree": 0}, "on_each_pair's_order": {"agree": 1, "disagree": 0, "too_close_to_tell": 2}}, "PBE0-D3(BJ) against ωB97M-V": {"on_each_member's_sign": {"agree": 3, "disagree": 0}, "on_each_pair's_order": {"agree": 1, "disagree": 0, "too_close_to_tell": 2}, "mean_difference": 0.0533, "mean_absolute_difference_as_percent_of_the_mean_size": 2.4, "mean_absolute_difference_in_changes_between_members_as_percent_of_their_mean_size": null}, "r²SCAN-D4 against ωB97M-V": {"on_each_member's_sign": {"agree": 3, "disagree": 0}, "on_each_pair's_order": {"agree": 1, "disagree": 0, "too_close_to_tell": 2}, "mean_difference": 0.04, "mean_absolute_difference_as_percent_of_the_mean_size": 1.8, "mean_absolute_difference_in_changes_between_members_as_percent_of_their_mean_size": null}, "B2GP-PLYP-D3(BJ) against ωB97M-V": {"on_each_member's_sign": {"agree": 3, "disagree": 0}, "on_each_pair's_order": {"agree": 1, "disagree": 0, "too_close_to_tell": 2}, "mean_difference": 0.187, "mean_absolute_difference_as_percent_of_the_mean_size": 8.4, "mean_absolute_difference_in_changes_between_members_as_percent_of_their_mean_size": null}, "CCSD(T) against ωB97M-V": {"on_each_member's_sign": {"agree": 3, "disagree": 0}, "on_each_pair's_order": {"agree": 1, "disagree": 0, "too_close_to_tell": 2}, "mean_difference": -0.0133, "mean_absolute_difference_as_percent_of_the_mean_size": 0.6, "mean_absolute_difference_in_changes_between_members_as_percent_of_their_mean_size": null}}}, {"quantity": "the threshold at 0 K of dissociative ionisation, in eV", "methods_and_checks": ["A threshold is the least energy that an electron has to bring for the parts at rest, with no barrier or resonance calculated, and a negative one means that the step gives out energy. Single points in PySCF, in a triple-zeta basis with diffuse functions (quadruple zeta for CCSD(T)), on ωB97X-D3(BJ) structures, with a shared spin–orbit shift and, unless the value is vertical, zero-point energy. A member may never have been made. Each ion has the lowest form that any start reached. Other isomers weren't searched for, and may lie lower. The check that follows covers only the members that are marked as within it. On 16 measured thresholds of dissociative ionisation (of halomethanes, three hydrides and three carbonyls), ωB97M-V is off by a mean of 0.25 eV (2.1%), which passes the limit of 3% that was set beforehand, as do its trends."], "members": [{"member": "e⁻ + WH3 → WH2⁺ (rearranged) + H + 2 e⁻", "note": "WH2⁺ has 1 new H–H contact at a bonding distance (0.80 Å). So this value isn't comparable with an intact ion's.", "ωB97M-V": 11.24, "PBE0-D3(BJ)": 11.12, "r²SCAN-D4": 11.31, "B2GP-PLYP-D3(BJ)": 11.12, "CCSD(T)": 11.06}, {"member": "e⁻ + WH2Cl → WHCl⁺ + H + 2 e⁻", "ωB97M-V": 11.16, "PBE0-D3(BJ)": 11.07, "r²SCAN-D4": 11.13, "B2GP-PLYP-D3(BJ)": 11.04, "CCSD(T)": 11.11}, {"member": "e⁻ + WHCl2 → WCl2⁺ + H + 2 e⁻", "ωB97M-V": 11.04, "PBE0-D3(BJ)": 10.9, "r²SCAN-D4": 10.87, "B2GP-PLYP-D3(BJ)": 10.86, "CCSD(T)": 10.93}], "agreement": {"margin": 0.05, "all methods": {"on_each_member's_sign": {"agree": 3, "disagree": 0}, "on_each_pair's_order": {"agree": 2, "disagree": 0, "too_close_to_tell": 1}}, "PBE0-D3(BJ) against ωB97M-V": {"on_each_member's_sign": {"agree": 3, "disagree": 0}, "on_each_pair's_order": {"agree": 2, "disagree": 0, "too_close_to_tell": 1}, "mean_difference": -0.117, "mean_absolute_difference_as_percent_of_the_mean_size": 1.0, "mean_absolute_difference_in_changes_between_members_as_percent_of_their_mean_size": 25.0}, "r²SCAN-D4 against ωB97M-V": {"on_each_member's_sign": {"agree": 3, "disagree": 0}, "on_each_pair's_order": {"agree": 3, "disagree": 0}, "mean_difference": -0.0433, "mean_absolute_difference_as_percent_of_the_mean_size": 0.8, "mean_absolute_difference_in_changes_between_members_as_percent_of_their_mean_size": 120.0}, "B2GP-PLYP-D3(BJ) against ωB97M-V": {"on_each_member's_sign": {"agree": 3, "disagree": 0}, "on_each_pair's_order": {"agree": 3, "disagree": 0}, "mean_difference": -0.14, "mean_absolute_difference_as_percent_of_the_mean_size": 1.3, "mean_absolute_difference_in_changes_between_members_as_percent_of_their_mean_size": 30.0}, "CCSD(T) against ωB97M-V": {"on_each_member's_sign": {"agree": 3, "disagree": 0}, "on_each_pair's_order": {"agree": 2, "disagree": 0, "too_close_to_tell": 1}, "mean_difference": -0.113, "mean_absolute_difference_as_percent_of_the_mean_size": 1.0, "mean_absolute_difference_in_changes_between_members_as_percent_of_their_mean_size": 65.0}}}, {"quantity": "the threshold at 0 K of dissociative attachment, with the electron on what remains, in eV", "methods_and_checks": ["A threshold is the least energy that an electron has to bring for the parts at rest, with no barrier or resonance calculated, and a negative one means that the step gives out energy. Single points in PySCF, in a triple-zeta basis with diffuse functions (quadruple zeta for CCSD(T)), on ωB97X-D3(BJ) structures, with a shared spin–orbit shift and, unless the value is vertical, zero-point energy. A member may never have been made. Each ion has the lowest form that any start reached. Other isomers weren't searched for, and may lie lower. Thresholds of attachment aren't checked against measurements."], "members": [{"member": "e⁻ + WH3 → WH2⁻ + H", "ωB97M-V": 2.19, "PBE0-D3(BJ)": 2.04, "r²SCAN-D4": 2.17, "B2GP-PLYP-D3(BJ)": 2.22, "CCSD(T)": 2.07}, {"member": "e⁻ + WH2Cl → WHCl⁻ + H", "ωB97M-V": 1.62, "PBE0-D3(BJ)": 1.44, "r²SCAN-D4": 1.56, "B2GP-PLYP-D3(BJ)": 1.6, "CCSD(T)": 1.47}, {"member": "e⁻ + WHCl2 → WCl2⁻ + H", "note": "The methods disagree on the spin of WCl2⁻: the sextet is lower in PBE0-D3(BJ) and r²SCAN-D4, by up to 0.41 eV. The relaxed WCl2⁻ is taken as the quartet in every method.", "ωB97M-V": 0.86, "PBE0-D3(BJ)": 1.1, "r²SCAN-D4": 1.31, "B2GP-PLYP-D3(BJ)": 0.91, "CCSD(T)": 0.88}], "agreement": {"margin": 0.05, "all methods": {"on_each_member's_sign": {"agree": 3, "disagree": 0}, "on_each_pair's_order": {"agree": 3, "disagree": 0}}, "PBE0-D3(BJ) against ωB97M-V": {"on_each_member's_sign": {"agree": 3, "disagree": 0}, "on_each_pair's_order": {"agree": 3, "disagree": 0}, "mean_difference": -0.03, "mean_absolute_difference_as_percent_of_the_mean_size": 12.2, "mean_absolute_difference_in_changes_between_members_as_percent_of_their_mean_size": 31.6}, "r²SCAN-D4 against ωB97M-V": {"on_each_member's_sign": {"agree": 3, "disagree": 0}, "on_each_pair's_order": {"agree": 3, "disagree": 0}, "mean_difference": 0.123, "mean_absolute_difference_as_percent_of_the_mean_size": 11.3, "mean_absolute_difference_in_changes_between_members_as_percent_of_their_mean_size": 38.3}, "B2GP-PLYP-D3(BJ) against ωB97M-V": {"on_each_member's_sign": {"agree": 3, "disagree": 0}, "on_each_pair's_order": {"agree": 3, "disagree": 0}, "mean_difference": 0.02, "mean_absolute_difference_as_percent_of_the_mean_size": 2.1, "mean_absolute_difference_in_changes_between_members_as_percent_of_their_mean_size": 5.3}, "CCSD(T) against ωB97M-V": {"on_each_member's_sign": {"agree": 3, "disagree": 0}, "on_each_pair's_order": {"agree": 3, "disagree": 0}, "mean_difference": -0.0833, "mean_absolute_difference_as_percent_of_the_mean_size": 6.2, "mean_absolute_difference_in_changes_between_members_as_percent_of_their_mean_size": 12.8}}}]}